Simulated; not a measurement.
{"formula": "C4H4Mo2N2O6", "space_group": "Pbca", "property": "band gap under pressure", "method": {"name": "r²SCAN+rVV10, from cells of slightly less and more volume with the shape and atoms relaxed, at 0 K", "program": "dft", "known_error": "In our tests of r²SCAN on nine mostly stiff crystals without moments, the gap's dE/d ln V was on average 1.0 eV from the measured one and its dE/dP 7 meV per GPa, though a soft crystal's error per GPa can be many times that."}, "notes": ["The remaining notes are on the crystal's structure and ground state.", "The gap in r²SCAN+rVV10 is typically 20 to 30% too narrow, by our tests."], "caution": "Some of these results are doubtful; see the notes after them.", "values": {"gap_slope_with_pressure_meV_per_GPa": null, "gap_slope_with_log_volume_eV": null, "least_direct_gap_slope_with_log_volume_eV": null, "hydrostatic_bulk_modulus_GPa": 46.5}, "structure": {"cell": {"a": 7.395, "b": 13.914, "c": 7.64}, "sites": [["Mo", "8c", 0.0527, 0.2265, 0.034], ["C", "8c", 0.0905, 0.5518, 0.8813], ["C", "8c", 0.1216, 0.0459, 0.4011], ["O", "8c", 0.0436, 0.2473, 0.2629], ["O", "8c", 0.0556, 0.1049, 0.0187], ["O", "8c", 0.2052, 0.7454, 0.4999], ["N", "8c", 0.0306, 0.0974, 0.5192], ["H", "8c", 0.1633, 0.594, 0.7852], ["H", "8c", 0.2211, 0.0831, 0.3224]], "relaxed_in": "r²SCAN+rVV10", "starting_structure": "a measured one from the Crystallography Open Database"}, "ground_state": {"method": "r²SCAN+rVV10", "program": "dft", "energy_above_hull_meV_per_atom": 180, "band_gap_eV": 1.29, "magnetic_order": "none"}, "notes_on_the_results": {"notes": ["With 2% less and more volume (steps of 0.02 in ln V), and the shape and atoms relaxed, the pressure changes by +0.96 and −0.90 GPa, which is a bulk modulus of 46.5 GPa. Each 1% of volume changes a by 0.20%, b by 0.60% and c by 0.20%.", "The r²SCAN+rVV10 gap changes by −35 meV when squeezed and by +46 meV when stretched. Those make no single slope. The squeezed side alone gives a dE/d ln V of 1.73 eV and the stretched side 2.30, and neither counts as a result.", "The least direct gap changes by −35 meV when squeezed and by +46 meV when stretched. Those make no single slope. The squeezed side alone gives a dE/d ln V of 1.73 eV and the stretched side 2.30, and neither counts as a result.", "Its elastic constants didn't settle whether the structure is mechanically stable, and these results are for it with its symmetry kept."]}, "run_times": {"this_property": ["r²SCAN+rVV10 relaxation in a fixed cell, 8 runs (72 atoms, 48 k-points): from 56 s (5 steps) to 1.9 min (6 steps) on 16 vCPUs, summing to 12 min.", "r²SCAN+rVV10 single point with band energies, 3 runs (72 atoms, 18 k-points): from 23 s (bands at 24 k-points) to 39 s (bands at 33 k-points) on 16 vCPUs (Intel Xeon), summing to 90 s.", "Together these used 3.5 vCPU-hours."]}}